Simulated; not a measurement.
{"formula": "Rb3CuF5", "space_group": "P4/mbm", "property": "refractive index and optical absorption", "method": {"name": "r²SCAN by independent particles, moved to HSE06's gap, without excitons, local fields, phonons or spin–orbit coupling", "program": "dft", "known_error": "We have no test on magnets, and in our tests on 54 other crystals with direct gaps over 1.2 eV, it missed the refractive index measured below the gap by 3% on average."}, "notes": ["In a magnet one shift for all transitions is crude, and those within an ion's own shell, which colour many such crystals, are missing.", "The onsets share the error of HSE06's gap. In our tests on 44 magnetic insulators of 3d metals, HSE06 missed the measured gap, mostly an edge of absorption, by 0.7 eV on average, and was usually too wide.", "The remaining notes are on the crystal's structure and ground state.", "r²SCAN can choose the wrong magnetic order, or give one to a crystal that really has none."], "caution": "Some of these results are doubtful; see the notes after them.", "values": {"refractive_index_at_long_wavelengths": 1.45, "electronic_permittivity": 2.09, "refractive_index_at_589_nm": 1.45, "refractive_index_at_589_nm_by_polarisation": {"across c": 1.45, "along c": 1.46}, "birefringence_at_long_wavelengths": 0.008, "birefringence_at_589_nm": 0.009, "abbe_number": 81, "onset_of_direct_absorption_at_1_per_μm_eV": 6.81, "onset_above_band_gap_eV": 1.58, "onset_of_direct_absorption_at_10_per_μm_eV": 6.89, "direct_absorption_at_589_nm_per_μm": 0, "efficiency_of_an_ideal_solar_cell_0.5_μm_thick_by_direct_absorption_percent": 0.0}, "structure": {"cell": {"a": 7.337, "c": 6.366}, "sites": [["Rb", "2a", 0, 0, 0], ["Rb", "4h", 0.1739, 0.6739, 0.5], ["Cu", "2d", 0, 0.5, 0], ["F", "2b", 0, 0, 0.5], ["F", "8k", 0.3709, 0.8709, 0.2039]], "relaxed_in": "r²SCAN", "starting_structure": "a calculated one from the Alexandria database"}, "ground_state": {"method": "r²SCAN", "program": "dft", "energy_above_hull_meV_per_atom": 39, "magnetic_order": "ferromagnetic", "kind_of_order_is_decided_in_this_method": false}, "notes_on_the_results": {"notes": ["Every transition is moved up by 2.38 eV, which makes the least direct gap 5.25 eV, as in HSE06. That is also its band gap, to within 0.02 eV.", "The transition across r²SCAN's least direct gap, at Z, is forbidden or nearly so: its Kane energy 2|p|²/m is under 0.01 eV. The first transition at that point whose mean Kane energy is 1 eV or more lies 2.84 eV higher.", "Direct absorption that is under 1 per μm, but can still matter in a thick piece, begins at the least direct gap of 5.25 eV.", "Some polarisation reaches 1 per μm at 5.65 eV, but from 5.89 to 6.80 eV none does, and only at 6.87 eV do they all. By axis, it is first reached at 6.80 eV across c and 5.65 eV along c. In between, the strongest absorption falls back to 0.00 per μm, at 6.06 eV.", "Up to 12 eV, the mean ε₂, smoothed by 0.1 eV, has peaks of 0.66 at 7.1 eV and 2.4 at 8.2 eV.", "A weaker band lies below the main absorption, and the onset at 1 per μm may be either's.", "The remaining notes are on the crystal's structure and ground state.", "The magnetic order is undecided, since the lowest states are too close to rank with confidence.", "Without a U, the gap in r²SCAN of a compound with moments on an open d shell can be several times too narrow."]}, "run_times": {"this_property": ["HSE06 single point with band energies (18 atoms, 36 k-points, bands at 4 k-points, spin-polarised): 64 s on 16 vCPUs (Intel Xeon).", "r²SCAN single point with independent-particle optics (18 atoms, 108 k-points, 149 bands, k·p interpolation between the k-points, spin-polarised): 3.3 min on 4 vCPUs (Intel Xeon).", "r²SCAN single point with independent-particle optics (18 atoms, 108 k-points, 1 k-point for the optics, 33 empty bands, spin-polarised): 36 s on 16 vCPUs (Intel Xeon).", "Together these used 40 vCPU-minutes."]}}